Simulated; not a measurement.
{"formula": "Ca2LaTaO6", "space_group": "Pc", "property": "effective masses", "method": {"name": "r²SCAN without spin–orbit coupling or phonons, as the bare bands' conductivity masses, averaged over each edge's carriers at 300 K", "program": "The DFT code and BoltzTraP2 26.3.1", "known_error": "We have no test on bands as narrow as its holes', whose masses depend strongly on the functional, and whose real carriers often hop as small polarons, while in our tests the electrons' masses of 12 semiconductors were 8% off HSE06's."}, "notes": ["A carrier's mass is the harmonic mean over directions.", "The distance to the next band is the least at one k-point, among the states within 0.1 eV of the edge.", "Spin–orbit coupling on its heavy atoms can change the masses markedly.", "Coordinates of k are in the reciprocal axes of the conventional cell.", "The remaining notes are on the crystal's structure and ground state.", "In a wide-gap oxide of Ti, V, Nb, Ta, Mo or W, the gap in r²SCAN is typically 0 to 15% below the measured edge of absorption, by our tests."], "structure": {"cell": {"a": 5.661, "b": 5.901, "c": 9.926, "beta": 124.64}, "sites": [["Ca", "2a", 0, 0.1954, 0], ["Ca", "2a", 0.2287, 0.2478, 0.7458], ["La", "2a", 0.4611, 0.3029, 0.4909], ["Ta", "2a", 0.7268, 0.2476, 0.2435], ["O", "2a", 0.0669, 0.068, 0.2984], ["O", "2a", 0.3899, 0.4278, 0.1931], ["O", "2a", 0.4829, 0.0307, 0.6759], ["O", "2a", 0.6167, 0.2979, 0.0162], ["O", "2a", 0.8459, 0.1951, 0.4742], ["O", "2a", 0.9691, 0.4708, 0.8132]], "relaxed_in": "r²SCAN", "starting_structure": "a calculated one from the Materials Project"}, "values": {"electron_mass_mₑ": 1.8, "electron_masses_by_direction_mₑ": {"along b": 1.4, "normal to the ab plane": 1.9, "along a": 2.4}, "electron_density_of_states_mass_mₑ": 1.7, "effective_density_of_conduction_states_at_300_K_per_cm3": 5.4e+19, "conduction_bottom_at": "Γ", "distance_to_the_next_conduction_band_eV": 0.16, "hole_mass_mₑ": 4.8, "hole_masses_by_direction_mₑ": {"at 5° from [10−1]": 3.3, "along b": 4.6, "at 25° from the normal to the bc plane": 9.5}, "hole_density_of_states_mass_mₑ": 5.9, "effective_density_of_valence_states_at_300_K_per_cm3": 3.6e+20, "valence_top_at": "near k = (0.06, 0.5, 0.14)", "distance_to_the_next_valence_band_eV": 0.0}, "ground_state": {"method": "r²SCAN", "program": "dft", "energy_above_hull_meV_per_atom": 0, "magnetic_order": "none"}, "run_times": {"this_property": ["r²SCAN single point with band energies, 5 runs (20 atoms, 36 k-points): from 20 s (bands at 63 k-points) to 37 s (bands at 320 k-points) on 16 vCPUs (AMD EPYC), summing to 2.6 min.", "r²SCAN single point with band energies (20 atoms, 36 k-points, bands at 1 k-point): 22 s on 4 vCPUs (AMD EPYC).", "BoltzTraP2, band interpolation and Boltzmann transport (20 atoms, 10 bands, 464 irreducible k-points): 6 s on 4 vCPUs (AMD EPYC).", "Together these used 43 vCPU-minutes."]}}